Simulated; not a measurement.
{"formula": "CeIrAl", "space_group": "Pnma", "property": "Bader charges", "method": {"name": "r²SCAN, with Bader's analysis of the density", "program": "our DFT code", "known_error": "In our tests on over 100 crystals, our DFT code's and VASP's mean charges of an element differed by 0.01 e in the median, and by about 0.3 e at most, in perchlorates, where our DFT code's match a calculation with all the electrons."}, "notes": ["A Bader charge is not an oxidation state: in a salt it's usually smaller, and in an alloy it also counts how the atoms share the space.", "Our own script averages the atoms' charges, and gives any maximum of the density on a bond between two like atoms of a non-metal or metalloid to those atoms.", "Electrons between the atoms, as in an electride, count as an atom's unless the density has a maximum there.", "The values leave out spin–orbit coupling.", "The remaining notes are on the crystal's structure and ground state.", "r²SCAN leaves the 4f electron of trivalent Ce at the Fermi level, which can make an insulator a metal. A partly filled 4f shell has several states in r²SCAN, and a calculation can end in one that is up to 0.1 eV per atom above the lowest."], "caution": "The crystal's structure or ground state is in some doubt; see the notes after the results.", "values": {"mean_charges_e": {"Ce": 1.38, "Ir": -2.87, "Al": 1.5}, "mean_basin_volumes_Å3": {"Ce": 19.3, "Ir": 30.8, "Al": 9.0}}, "structure": {"cell": {"a": 6.883, "b": 4.33, "c": 7.929}, "sites": [["Ce", "4c", 0.0379, 0.25, 0.1805], ["Ir", "4c", 0.2624, 0.25, 0.8818], ["Al", "4c", 0.1329, 0.25, 0.5607]], "relaxed_in": "r²SCAN", "starting_structure": "a calculated one from the Materials Project"}, "ground_state": {"method": "r²SCAN", "program": "our DFT code", "energy_above_hull_meV_per_atom": 0, "magnetic_order": "antiferromagnetic", "kind_of_order_is_decided_in_this_method": false}, "notes_on_the_results": {"notes": ["The remaining notes are on the crystal's structure and ground state.", "The magnetic order is undecided, since the lowest states are too close to rank with confidence. DFT often gives a metal weak moments that the real one lacks, so this one's may not be real.", "In its magnetic order, a distortion shifts atoms by up to 0.03 Å, which is averaged out in the structure that is given."]}, "run_times": {"this_property": ["Our DFT code, r²SCAN single point with Bader charges (24 atoms, 192 k-points, spin-polarised): 3.4 min on 16 vCPUs (AMD EPYC)."]}}